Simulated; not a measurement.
{"formula": "Cr5B3", "space_group": "I4/mcm", "property": "relaxed structure and ground state", "method": {"name": "rVV10", "program": "VASP 6.6.1", "in_general": "The crystal is relaxed with density functional theory in VASP, a plane-wave PAW code, using rVV10, a nonlocal van der Waals functional, with spin. DFT starts from a learned potential's guess (PET-MAD or PET-OMat) where that lies near the starting structure, and from the starting structure too where the guess goes far. A few collinear magnetic orders are tried wherever a moment survives, and the relaxation keeps the starting symmetry unless such an order lowers it. All this is at 0 K, for perfectly ordered crystals, without zero-point energy, spin–orbit coupling or a Hubbard U. VASP gives the energies, forces and stresses, and our own optimiser moves the atoms and the cell, with the stress corrected for the finite cutoff."}, "structure": {"cell": {"a": 5.45, "c": 9.983}, "sites": [["Cr", "4c", 0, 0, 0], ["Cr", "16l", 0.1709, 0.6709, 0.1461], ["B", "4a", 0, 0, 0.25], ["B", "8h", 0.3824, 0.8824, 0]], "relaxed_in": "rVV10", "starting_structure": "a calculated one from the Materials Project", "before_relaxation": {"space_group": "I4/mcm", "cell": {"a": 5.41, "c": 9.864}, "sites": [["Cr", "4c", 0, 0, 0], ["Cr", "16l", 0.1711, 0.6711, 0.146], ["B", "4a", 0, 0, 0.25], ["B", "8h", 0.3819, 0.8819, 0]]}}, "values": {"volume_Å3_per_atom": 9.27, "density_g_per_cm3": 6.55, "formation_energy_eV_per_atom": -0.375, "band_gap_eV": 0.0, "magnetic_order": "none"}, "notes_on_the_results": {"notes": ["Relaxed Cr₅B₃: space group I4/mcm, 16 atoms in the primitive cell, 9.27 Å³ per atom, 6.55 g/cm³", "Neighbours: Cr1 has 6 B (4 at 2.18 and 2 at 2.50 Å) and 8 Cr at 2.49 Å [CrB₆ octahedron, uneven bonds]. Cr2 has 5 B (2 at 2.16, 1 at 2.19 and 2 at 2.27 Å) and 11 Cr at 2.41 to 2.92 Å. B1 has 10 Cr (8 at 2.27 and 2 at 2.50 Å). B2 has 1 B at 1.81 Å and 8 Cr (4 at 2.16, 2 at 2.18 and 2 at 2.19 Å).", "Formation energy: −0.375 eV per atom, from antiferromagnetic bcc Cr (space group Im-3m) and α-rhombohedral B (space group R-3m).", "Magnetism: no moments. No lower state came from starting with parallel or opposed spins.", "Band gap (rVV10): none, so it is a metal. The density of states at the Fermi level, averaged over about 0.1 eV, is 0.78 per eV per atom."]}, "run_times": {"this_calculation": ["The learned potential PET-OMat, first guess at the structure, which DFT may not use (16 atoms): 9 s on 4 vCPUs (AMD EPYC).", "VASP, rVV10 single point, 19 runs: from 50 s (16 atoms, 200 k-points, light settings) to 12 min (32 atoms, 100 k-points, spin-polarised, light settings) on 32 vCPUs, summing to 60 min.", "The learned potential PET-OMat, finite-difference Hessian to precondition DFT's relaxation, 2 runs (16 atoms): 9 s each on 4 vCPUs (AMD EPYC).", "VASP, rVV10 relaxation, 2 runs (16 atoms): 3.5 min (300 k-points, 3 steps) and 5.2 min (147 k-points, 4 steps) on 32 vCPUs.", "VASP, rVV10 single point with band energies (16 atoms, 288 k-points, bands at 90 k-points): 2.9 min on 32 vCPUs (Intel Xeon).", "Together these used 39 vCPU-hours."]}}